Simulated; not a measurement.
{"formula": "Ti2Pd2GaBi", "space_group": "I-42d", "property": "lattice thermal conductivity", "of": {"temperature_K": 300}, "method": {"name": "the phonons' Boltzmann equation with three-phonon, four-phonon and isotope scattering, and wave-like tunnelling between branches, on forces from r²SCAN", "program": "The DFT code, phono3py 4.13 and FourPhonon 1.3, with our own scripts for the force constants", "known_error": "In our test of r²SCAN near 300 K on 44 crystals that are bonded in three dimensions, it lay typically 13% above single crystals' measured values and 50% above polycrystals', and one in ten was off by a factor of 2."}, "notes": ["The crystal is taken as perfectly ordered, and any mixing of its elements on one kind of site, as in a solid solution, would usually lower the conductivity, and greatly if their masses differ widely.", "The conductivity is a mean over directions, for the perfect lattice as it is at 0 K, whether or not that survives to this temperature.", "The force constants were fitted to the forces in 118 randomly displaced supercells, with Born charges found by perturbation theory with r²SCAN.", "The strongest bonds set the cubic forces' share, which says little of a loosely held atom.", "The carriers' medians are weighted by the heat that each mode carries, and that of the free path needn't be the product of the other two. These medians follow whichever modes still carry the heat, so more scattering can raise them.", "Branches are counted from the lowest at each wavevector.", "The phonons' mesh has 810 wavevectors, and a listed mode's share of the heat is that of all its equivalent wavevectors together. The modes nearest Γ also stand for the longer waves that the mesh misses, so their shares, and those of the lowest frequencies, depend on the mesh.", "Tunnelling between branches is in the conductivity, and is left out of the shares of the heat and of the medians.", "Wavevectors q are in the reciprocal axes of the conventional cell.", "The vibrations are calculated without spin–orbit coupling, which can shift them with such heavy atoms.", "The remaining notes are on the crystal's structure and ground state.", "Without spin–orbit coupling, the gap in r²SCAN of a compound of Pb, Bi or Po can be far wider than the real one, as it is in PbTe and Bi₂Te₃."], "values": {"conductivity_W_per_m_K": 8.1, "conductivity_by_axis_W_per_m_K": {"a": 8.2, "b": 8.2, "c": 8.0}, "isotopically_pure_conductivity_W_per_m_K": 8.2, "conductivity_in_100_nm_grains_W_per_m_K": 3.5, "conductivity_by_axis_within_one_100_nm_grain_W_per_m_K": {"a": 3.5, "b": 3.5, "c": 3.4}, "frequency_below_which_heat_is_carried_in_100_nm_grains_cm-1": {"50%": 52, "90%": 109}, "percent_of_heat_by_the_lowest_three_branches_in_100_nm_grains": 76, "lattice_thermal_diffusivity_mm2_per_s": 4.0, "isochoric_heat_capacity_MJ_per_m3_K": 2.04, "heat_carriers": {"median_free_path_nm": 120, "median_speed_km_per_s": 2.3, "median_lifetime_ps": 50, "percent_of_heat_capacity_that_carries_half_the_heat": 0.49}, "frequency_below_which_heat_is_carried_cm-1": {"50%": 40, "90%": 75}, "percent_of_heat_by_frequency_cm-1": {"0 to 20": 13, "20 to 40": 41, "40 to 60": 28, "60 to 80": 10, "80 to 100": 2, "100 to 120": 4, "over 120": 3}, "percent_of_heat_by_branch": {"1": 29, "2": 26, "3": 34, "4": 1, "5": 1, "6": 0, "7 to 36": 8}, "modes_that_carry_the_most_heat": [{"branch": 3, "at": "q = (1/9, 0, 0)", "equivalent_wavevectors": 4, "frequency_cm-1": 27, "speed_km_per_s": 4.4, "lifetime_ps": 150, "percent_of_heat": 6.0}, {"branch": 3, "at": "q = (1/9, 0, 1/5)", "equivalent_wavevectors": 8, "frequency_cm-1": 38, "speed_km_per_s": 4.5, "lifetime_ps": 83, "percent_of_heat": 5.8}, {"branch": 3, "at": "q = (1/9, 1/9, 0)", "equivalent_wavevectors": 4, "frequency_cm-1": 40, "speed_km_per_s": 4.5, "lifetime_ps": 110, "percent_of_heat": 4.0}, {"branch": 3, "at": "q = (0, 0, 1/5)", "equivalent_wavevectors": 2, "frequency_cm-1": 24, "speed_km_per_s": 4.4, "lifetime_ps": 220, "percent_of_heat": 3.8}, {"branch": 2, "at": "q = (1/9, 0, 0)", "equivalent_wavevectors": 4, "frequency_cm-1": 15, "speed_km_per_s": 2.5, "lifetime_ps": 230, "percent_of_heat": 3.1}, {"branch": 3, "at": "q = (1/9, 1/9, 1/5)", "equivalent_wavevectors": 8, "frequency_cm-1": 47, "speed_km_per_s": 4.3, "lifetime_ps": 52, "percent_of_heat": 3.0}, {"branch": 1, "at": "q = (1/9, 0, 0)", "equivalent_wavevectors": 4, "frequency_cm-1": 15, "speed_km_per_s": 2.5, "lifetime_ps": 220, "percent_of_heat": 2.9}, {"branch": 1, "at": "q = (1/9, 0, 1/5)", "equivalent_wavevectors": 8, "frequency_cm-1": 16, "speed_km_per_s": 2.0, "lifetime_ps": 190, "percent_of_heat": 2.6}], "heat_capacity_weighted_anharmonic_linewidth_percent_of_frequency": 0.74, "cubic_forces_at_classical_thermal_displacements_percent_of_harmonic": 16, "four_phonon_percent_of_heat_carrying_phonons_scattering": 4, "tunnelling_percent_of_conductivity": 1}, "structure": {"cell": {"a": 6.145, "c": 12.204}, "sites": [["Ti", "8c", 0, 0, 0.2426], ["Pd", "8d", 0.2318, 0.25, 0.125], ["Ga", "4a", 0, 0, 0], ["Bi", "4b", 0, 0, 0.5]], "relaxed_in": "r²SCAN", "starting_structure": "a calculated one from the Open Quantum Materials Database"}, "ground_state": {"method": "r²SCAN", "program": "dft", "energy_above_hull_meV_per_atom": 36, "magnetic_order": "none"}, "notes_on_the_results": {"notes": ["The conductivity would be 4% higher without four-phonon scattering, and unchanged in the relaxation-time approximation.", "Our own correction for the longest sound waves, which phono3py's mesh samples poorly, gives 16% of the conductivity.", "The grains' walls are taken to scatter every phonon. The conductivity in grains includes 0.12 W/(m K) of tunnelling, which was calculated again with the walls' scattering added to the modes' widths. The values by axis within one grain include tunnelling.", "By the fitted force constants, the lowest optical mode at Γ is 79 cm⁻¹, moving the atoms mostly perpendicular to c, with 68% of its kinetic energy on Bi and 26% on Pd; and the lowest mode of the waves that double the cell, at q = (1/2, 0, 1/2), is 55 cm⁻¹, with 58% of its kinetic energy on Bi and 30% on Pd. A mode can be low because its atoms are heavy, so these shares needn't show which atom is held most loosely.", "A separate calculation of its harmonic spectrum, by frozen waves, found no imaginary mode at its own wavevectors."]}, "run_times": {"this_property": ["Drawing of randomly displaced supercells: 1 s on 4 vCPUs (AMD EPYC).", "r²SCAN single point, 112 runs: from 7 s (36 atoms, 12 k-points) to 81 s (60 atoms, 16 k-points) on 16 vCPUs, summing to 47 min.", "r²SCAN single point, 10 runs (36 atoms, 9 k-points): 41 to 88 s each on 4 vCPUs (Intel Xeon), summing to 11 min.", "r²SCAN DFPT permittivity and Born charges with their ground state (12 atoms, 200 k-points, further k-points of its own for the field's response): 58 s on 16 vCPUs (Intel Xeon).", "phono3py and FourPhonon, phonon Boltzmann transport with three-phonon scattering and randomly sampled four-phonon processes, after a fit of force constants to given forces (12 atoms, 810 three-phonon q-points): 5.3 min on 16 vCPUs (AMD EPYC).", "Together these used 15 vCPU-hours."]}}